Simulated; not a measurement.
{"formula": "Rb4Ce3PuS8", "space_group": "R-3m", "property": "band gap", "method": {"name": "HSE06, without phonons or spin–orbit coupling", "program": "dft", "known_error": "We have no test on such magnets, and in our tests on four magnetic dioxides of actinides HSE06 missed the measured gap by 0.3 eV on average."}, "notes": ["Whether the gap is direct is left open, since the calculated cell is nearly 4 copies of a smaller one, whose bands it folds together.", "Spin–orbit coupling, which is left out, splits a partly filled f shell, and may change this gap markedly.", "The remaining notes are on the crystal's structure and ground state.", "r²SCAN leaves the 4f electron of trivalent Ce at the Fermi level, which can make an insulator a metal. A partly filled 4f shell has several states in r²SCAN, and a calculation can end in one that is up to 0.1 eV per atom above the lowest.", "A partly filled 5f shell has several states in r²SCAN, and a calculation can end in one that is up to 0.1 eV per atom above the lowest, with another gap and another ranking of the magnetic orders.", "r²SCAN puts the filled 5f levels of plutonium too high and the empty ones too low, so the real gap may be much wider than r²SCAN's.", "r²SCAN+rVV10 can choose the wrong magnetic order, or give one to a crystal that really has none."], "caution": "The crystal's structure or ground state is in some doubt; see the notes after the results.", "structure": {"cell": {"a": 8.447, "c": 22.766}, "sites": [["Rb", "3a", 0, 0, 0], ["Rb", "9e", 0.5, 0, 0], ["Ce", "9d", 0.5, 0, 0.5], ["Pu", "3b", 0, 0, 0.5], ["S", "6c", 0, 0, 0.2333], ["S", "18h", 0.1646, 0.8354, 0.5659]], "relaxed_in": "r²SCAN+rVV10", "starting_structure": "a calculated one from the Alexandria database"}, "values": {"band_gap_eV": 2.57, "gap_type": null, "least_direct_gap_eV": null, "band_gap_with_spin_orbit_eV": null}, "ground_state": {"method": "r²SCAN+rVV10", "program": "dft", "energy_above_hull_meV_per_atom": 0, "band_gap_eV": 0.36, "band_gap_with_spin_orbit_eV": 0.46, "magnetic_order": "ferromagnetic", "kind_of_order_is_decided_in_this_method": false}, "notes_on_the_results": {"notes": ["HSE06 with spin–orbit coupling isn't set up here for magnets. The change that the coupling makes in r²SCAN+rVV10 would leave a gap of 2.67 eV, but what it does to this partly filled shell there needn't hold in HSE06.", "The remaining notes are on the crystal's structure and ground state.", "The ground state's moments on plutonium are the spins alone, without the orbital moments that spin–orbit coupling brings. The real moments on plutonium, and their order, may be quite different, or they may vanish.", "The magnetic order is undecided, since the lowest states are too close to rank with confidence.", "A distortion to a lower symmetry strains the crystal by up to 0.2%, which is averaged out in the structure that is given."]}, "run_times": {"this_property": ["HSE06 single point with band energies, 2 runs (16 atoms, 16 k-points, bands at 5 k-points, spin-polarised): 6.5 to 7.3 min each on 16 vCPUs (AMD EPYC).", "PBEsol+U single point, with its SCF unconverged, 2 runs (16 atoms, 6 k-points, spin-polarised): 8.0 to 8.9 min each on 4 vCPUs (Intel Xeon).", "PBEsol+U single point, 2 runs (16 atoms, 6 k-points, spin-polarised): 20 s to 9.4 min each on 4 vCPUs (Intel Xeon).", "PBEsol+U search for the lowest filling of the orbitals (16 atoms, 6 k-points, spin-polarised, light settings): 3.6 min on 4 vCPUs (Intel Xeon).", "Together these used 5.7 vCPU-hours."]}}